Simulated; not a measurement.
{"property": "XPS core-level shifts at a defect", "host": "monoclinic HfO₂", "formula": "HfO2", "space_group": "P2_1/c", "defect": "In on a site of Hf next to Nb on a site of Hf", "symbol": "In_Hf–Nb_Hf(0)", "charge": 0, "series": ["Core-level shifts of Nb in monoclinic HfO₂", "Core-level shifts of In in monoclinic HfO₂", "Core-level shifts of the host's atoms around a guest on a site of Hf next to Nb on a site of Hf in monoclinic HfO₂"], "method": "Every value is calculated by DFT, and not measured, in the plane-wave PAW program VASP 6.6.1. The cell has 144 sites, on a lattice from r²SCAN in our DFT code, with one mean-value k-point, a cutoff of 410 eV and the PAW files Hf_sv_GW, In_d, Nb_sv and O. The start is the lowest state of this charge in an earlier search of many sites, shapes and spins, in r²SCAN and HSE06. Its relaxation is in the meta-GGA r²SCAN, as a closed shell. That state's bonds, charges and core levels are used to choose at most three atoms, within 5.5 Å of the defect. On that structure, r²SCAN, the screened hybrid HSE06 and the GGA PBEsol give each one's binding energy as the difference of two total energies (ΔSCF), without and with a whole core hole. Its electron leaves the cell, the valence electrons relax, and the atoms and the other core electrons are held. The hole has no spin, and there is no spin–orbit coupling. Such an energy holds a constant of the PAW file, so only its shift is given, from a reference in the same supercell. Our own code aligns each cell with the perfect one by its far atoms' core levels, and takes out the potential of a charged defect's images, as Kumagai and Oba's point charges (Phys. Rev. B 89, 195205) in the crystal's calculated static permittivity. Bader charges are from critic2, with the smooth valence density summed in the whole density's basins, so they can differ from all-electron ones. The warm-ups start from neutral atoms' density, which in a charged cell draws a harmless warning from VASP's mixer (BRMIX).", "definitions": "A positive shift is to a higher binding energy. It's that between two peaks of one sample, with one Fermi level, in the limit of few defects. A defect that moves the Fermi level also moves all the peaks together, which isn't counted. A charged defect's own potential is counted, with no screening by free carriers or by a nearby defect of the other sign. The initial-state part is from the Kohn–Sham core level in the ground state, and the screening part is the rest, which is negative where the electrons screen the hole better than at the reference. The final state is the one that an SCF with a closed shell reached, and there are no satellites, widths or intensities. Few atoms lie beside a dilute defect, so a shift doesn't show that its peak could be seen. A small v is a vacancy.", "lab_check": "This method missed its lab check, whose mark was a mean miss of 25%. On 36 shifts of a host's atom with one or two known bonds changed, r²SCAN's mean miss was 0.63 eV, or 56% of the measured shifts' mean size (59% in HSE06 and 52% in PBEsol). Of the 34 that were measured at 0.3 eV or more, it gave 33 the right sign and 1 almost no shift, but it gave the smaller shift of Si–H in silicon the wrong sign. All are lines of O, C, Si, Ge or As, so no metal's line was checked, and none was measured at a lone defect in a bulk crystal. They are of the same bond at a surface, at an interface or in a film, where its strain, screening and charge differ. Our shift was too large in 13 of the 14 where our defect was charged (mostly O–H), and too small in 15 of the 22 where it was neutral. On 6 shifts between two forms of a guest, mostly in heavily doped or implanted samples, r²SCAN's mean miss was 2.55 eV (89%), with every sign right. Most of that miss is from two shifts in SiO₂ between forms of opposite charge, which it made about 2.5 times too large.", "known_error": "In our tests in r²SCAN, a cell about twice as large moved 35 shifts at 16 charged defects by a mean 0.02 eV (1.5% of their mean size) and at most 0.08, and 12 shifts at 6 neutral ones by a mean 0.04 eV (6%) and at most 0.15, at a deep defect in silicon. A cutoff of 600 eV with harder PAW files for the light elements moved 20 shifts by a mean 0.01 eV (0.7%). Like atoms' core levels in the perfect cells differ by up to 0.04 eV, and mostly by under 0.01, so a shift of under 0.1 eV means little. Searching 61 defects again, with three times the random moves, found a lower state at 7 of their 183 stable charges (4%).", "lines": [{"line": "Nb 3d", "atom": "Nb1", "which": "the defect's own Nb", "neighbours_in_r²SCAN": "7 O at 1.88 to 2.27 Å", "Bader_charge_in_r²SCAN_e": 2.82, "against": "the line of Nb_Hf(+1) in the same crystal", "shift_eV": {"r²SCAN": -0.32, "HSE06": -0.34, "PBEsol": -0.31}, "agreement_between_methods": "The three methods agree on the sign. They span 0.03 eV, or 9% of their mean size.", "parts_in_r²SCAN_eV": {"initial_state": -0.33, "screening": 0.01}, "alignment_and_images_included_in_r²SCAN_eV": -0.18, "reference_sites_in_r²SCAN": [{"neighbours": "7 O at 1.93 to 2.24 Å", "Bader_charge_e": 2.83}]}, {"line": "In 3d", "atom": "In2", "which": "the defect's own In", "neighbours_in_r²SCAN": "7 O at 2.09 to 2.35 Å", "Bader_charge_in_r²SCAN_e": 2.02, "against": "the line of In_Hf(-1) in the same crystal", "shift_eV": {"r²SCAN": 0.29, "HSE06": 0.3, "PBEsol": 0.28}, "agreement_between_methods": "The three methods agree on the sign. They span 0.02 eV, or 7% of their mean size.", "parts_in_r²SCAN_eV": {"initial_state": 0.3, "screening": -0.01}, "alignment_and_images_included_in_r²SCAN_eV": 0.19, "reference_sites_in_r²SCAN": [{"neighbours": "7 O at 2.10 to 2.39 Å", "Bader_charge_e": 2.01}]}, {"line": "O 1s", "atom": "O3", "which": "the O whose bonds the defect changes most, or one of several such, which is on or near a site of its own, 1.9 Å from the nearest part of the defect", "neighbours_in_r²SCAN": "1 Nb at 1.88 Å, 1 Hf at 2.13 Å and 1 In at 2.31 Å", "Bader_charge_in_r²SCAN_e": -1.19, "against": "the line of O on the same kind of site in the perfect crystal", "shift_eV": {"r²SCAN": 0.27, "HSE06": 0.29, "PBEsol": 0.23}, "shift_from_the_mean_line_of_all_its_sites_eV": {"r²SCAN": 0.03, "HSE06": 0.03, "PBEsol": -0.01}, "agreement_between_methods": "The three methods agree on the sign. They span 0.06 eV, or 23% of their mean size.", "parts_in_r²SCAN_eV": {"initial_state": 0.64, "screening": -0.37}, "alignment_and_images_included_in_r²SCAN_eV": 0.02, "reference_sites_in_r²SCAN": [{"share": 0.5, "neighbours": "4 Hf at 2.14 to 2.25 Å", "Bader_charge_e": -1.35, "shift_from_the_mean_eV": 0.24}, {"is_this_atom's": true, "share": 0.5, "neighbours": "3 Hf at 2.04 to 2.14 Å", "Bader_charge_e": -1.29, "shift_from_the_mean_eV": -0.24}]}], "structure_in_r²SCAN": {"shape": "One Nb lies on a 7-fold site of Hf, with 7 O at 1.88 to 2.27 Å. One In lies on a 7-fold site of Hf, with 7 O at 2.09 to 2.35 Å. Those two atoms are 3.43 Å apart.", "largest_force_eV_per_Å": 0.03, "triplet_above_the_closed_shell_at_this_structure_and_k_point_eV": 3.77, "nearest_and_most_shifted_atoms": {"columns": "atom, x, y and z (Å from the defect's middle), Bader charge (e), and initial-state shift (eV; Hf 4f, In 3d, Nb 3d and O 1s) from its own site in the perfect crystal, or for one of the defect's own atoms from its reference", "rows": ["Nb1 -0.208 1.087 1.312 +2.82 -0.33", "In2 0.208 -1.087 -1.312 +2.02 +0.30", "O3 0.944 -0.280 0.724 -1.19 +0.64", "O4 1.399 2.207 1.598 -1.24 +0.46", "O5 -0.833 2.543 -0.024 -1.31 +0.32", "O6 0.470 0.517 3.204 -1.26 +0.32", "O7 1.979 -2.133 -0.938 -1.28 -0.10", "O8 -1.750 0.045 2.269 -1.31 +0.35", "O9 1.370 0.522 -2.020 -1.28 -0.26", "O10 -0.493 -2.534 -2.749 -1.33 -0.11", "O11 -1.373 0.113 -0.250 -1.31 +0.02", "O12 -1.297 2.663 2.529 -1.34 +0.05", "O13 -0.920 -2.623 -0.069 -1.33 -0.09", "O14 -1.001 0.055 -2.979 -1.34 -0.29", "Hf15 2.226 1.561 3.515 +2.65 +0.10", "Hf16 2.694 -1.479 0.908 +2.65 +0.06", "Hf17 0.626 1.119 -3.887 +2.65 -0.13"]}, "references": {"In_Hf(-1)": "One In lies on a 7-fold site of Hf, with 7 O at 2.10 to 2.39 Å.", "Nb_Hf(+1)": "One Nb lies on a 7-fold site of Hf, with 7 O at 1.93 to 2.24 Å."}, "primitive_cell_Å": ["5.1136 0.0000 -0.0068", "0.0000 5.1816 0.0000", "-0.8647 0.0000 5.2237"], "supercell_matrix": [[-1, 2, -1], [1, 2, 1], [2, -1, -1]], "nearest_image_Å": 12.4}, "run_times": ["r²SCAN relaxation in VASP, with core levels and a triplet's single point, 3 runs (144 atoms): 909 to 1,325 s each on 16 vCPUs (AMD EPYC).", "r²SCAN relaxation of the perfect cell in VASP, with core levels and Bader charges (144 atoms): 341 s on 16 vCPUs (AMD EPYC).", "r²SCAN single point in VASP, and its Bader charges in critic2, 4 runs (144 atoms): 223 to 371 s each on 16 vCPUs (AMD EPYC, Intel Xeon).", "r²SCAN single points without a core hole and with each, in VASP, from a semilocal warm-up, 4 runs (144 atoms): 608 to 1,257 s each on 16 vCPUs (AMD EPYC, Intel Xeon).", "HSE06 single point without a core hole, in VASP, from a semilocal warm-up, 4 runs (144 atoms): 1,096 to 3,034 s each on 16 vCPUs (AMD EPYC, Intel Xeon).", "HSE06 single point with a core hole, in VASP, from a semilocal warm-up, 7 runs (144 atoms): 1,218 to 1,847 s each on 16 vCPUs (AMD EPYC, Intel Xeon).", "PBEsol single points without a core hole and with each, in VASP, from a semilocal warm-up, 4 runs (144 atoms): 286 to 895 s each on 16 vCPUs (AMD EPYC).", "PBEsol single point without a core hole, in VASP, from a semilocal warm-up (144 atoms): 222 s on 16 vCPUs (AMD EPYC)."]}